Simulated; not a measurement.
{"formula": "InNbO4", "space_group": "Pnc2", "property": "Seebeck coefficient against doping and temperature", "of": {"carriers": "electrons"}, "method": {"name": "Boltzmann equation at a constant relaxation time, on HSE06's bands with spin–orbit coupling, as our own script fitted them to its levels and r²SCAN's", "program": "The DFT code and BoltzTraP2 26.3.1", "known_error": "In our only tests with gaps over 1 eV in r²SCAN, on three oxides and TiCoSb, whose gaps reach 2.2 eV, it fell short of all 14 measured coefficients, typically by a third."}, "notes": ["BoltzTraP2 interpolated the bands from 239 k-points that symmetry leaves distinct, and misses further points near the edges by about 1 meV.", "Each mass is that of one parabolic band with as many electrons and the same conductivity or Seebeck coefficient.", "The values without an axis are for grains of all orientations side by side.", "While one sign of carrier conducts, the coefficient depends on how the relaxation time changes with energy, and not on its length. The second set of values has scattering in proportion to the density of states, which in doped crystals missed measurements by more, nearly always falling short, and sometimes had the wrong sign.", "Doping only moves the Fermi level in the static crystal's bands, which is crude at 10²¹ per cm³. Phonon drag and polarons are left out, and whether the crystal can be so doped or so heated isn't calculated.", "The remaining notes are on the crystal's structure and ground state.", "In a wide-gap oxide of Ti, V, Nb, Ta, Mo or W, the gap in r²SCAN is typically 0 to 15% below the measured edge of absorption, by our tests."], "caution": "Some of these results are doubtful; see the notes after them.", "structure": {"cell": {"a": 5.2, "b": 4.831, "c": 5.808}, "sites": [["In", "2a", 0, 0, 0], ["Nb", "2b", 0.5, 0, 0.3729], ["O", "4c", 0.1947, 0.2097, 0.2873], ["O", "4c", 0.3434, 0.7424, 0.5695]], "relaxed_in": "r²SCAN", "starting_structure": "a guess, made by putting other elements into a known structure and scaling its cell"}, "values": {"net_doping_per_cm3": [1e+18, 1e+19, 1e+20, 1e+21], "seebeck_coefficient_microvolt_per_K": {"300 K": [-726, -528, -333, -155], "600 K": [-802, -603, -405, -209], "900 K": [-833, -634, -436, -237]}, "seebeck_coefficient_with_scattering_by_density_of_states_microvolt_per_K": {"300 K": [-630, -432, -239, -92], "600 K": [-746, -548, -351, -167], "900 K": [-800, -602, -404, -211]}, "seebeck_coefficient_by_axis_microvolt_per_K": {"a": {"300 K": [-790, -592, -394, -198], "600 K": [-838, -640, -441, -240], "900 K": [-854, -656, -458, -257]}, "b": {"300 K": [-714, -516, -321, -146], "600 K": [-790, -592, -394, -198], "900 K": [-821, -623, -425, -226]}, "c": {"300 K": [-702, -504, -308, -128], "600 K": [-776, -578, -380, -185], "900 K": [-820, -622, -423, -227]}}, "conductivity_over_relaxation_time_1e18_per_ohm_m_s": {"300 K": [0.011, 0.11, 1.1, 9.1], "600 K": [0.0075, 0.075, 0.74, 6.9], "900 K": [0.0057, 0.057, 0.56, 5.3]}, "conductivity_over_relaxation_time_by_axis_1e18_per_ohm_m_s": {"a": {"300 K": [0.0066, 0.066, 0.67, 7.3], "600 K": [0.0068, 0.068, 0.68, 6.8], "900 K": [0.0059, 0.059, 0.59, 5.8]}, "b": {"300 K": [0.017, 0.17, 1.6, 13], "600 K": [0.011, 0.11, 1.0, 9.4], "900 K": [0.0076, 0.076, 0.75, 7.0]}, "c": {"300 K": [0.009, 0.09, 0.87, 6.8], "600 K": [0.005, 0.05, 0.5, 4.3], "900 K": [0.0035, 0.035, 0.34, 3.1]}}, "fermi_level_above_the_conduction_band_bottom_eV": {"300 K": [-0.15, -0.09, -0.03, 0.04], "600 K": [-0.37, -0.25, -0.13, 0.0], "900 K": [-0.61, -0.43, -0.25, -0.06]}, "conductivity_mass_in_electron_masses": {"300 K": [2.6, 2.6, 2.7, 3.1], "600 K": [3.8, 3.8, 3.8, 4.1], "900 K": [5.0, 5.0, 5.0, 5.3]}, "seebeck_mass_in_electron_masses": {"300 K": [6.0, 6.1, 6.1, 6.4], "600 K": [5.4, 5.4, 5.4, 5.2], "900 K": [4.6, 4.6, 4.6, 4.4]}, "highest_power_factor_over_relaxation_time_1e10_W_per_m_K2_s": {"300 K": 22, "600 K": 30, "900 K": 30}, "doping_at_that_power_factor_per_cm3": {"300 K": 9e+20, "600 K": 1e+21, "900 K": 1e+21}, "seebeck_coefficient_at_that_power_factor_microvolt_per_K": {"300 K": -164, "600 K": -209, "900 K": -237}, "gap_of_these_bands_eV": 4.86}, "ground_state": {"method": "r²SCAN", "program": "dft", "energy_above_hull_meV_per_atom": 24, "magnetic_order": "none"}, "notes_on_the_results": {"notes": ["The bands are r²SCAN's, corrected by a fit to HSE06's own levels at 42 k-points. Near the edges the fit misses a point that is left out of it by about 6 meV, on average.", "The bands have a gap of 4.86 eV, against a gap of 3.80 eV in r²SCAN with spin–orbit coupling.", "Within 0.3 eV of their bottom, the conduction bands have minima at a point near k = (0.17, 0.24, 0) (2 valleys, in one spin–orbit branch), at a point near k = (0, 0, 0.28) (2 valleys, 0.03 eV higher), at a point near k = (0.29, 0.18, 0.5) (4 valleys, in one spin–orbit branch, 0.04 eV higher), at a point near k = (0, 0.23, 0) (2 valleys, in one spin–orbit branch, 0.04 eV higher) and further off at other points. Here k is in the reciprocal axes of the conventional cell. Valleys with a barrier of under 15 meV between them count as one. Where the coupling parts the spins, a valley that is named for a point may lie beside it.", "The highest power factor is sought among the dopings of 10¹⁷ to 10²¹ per cm³ that give the coefficient the carriers' own sign, and leave the Fermi level within 0.5 eV of the gap. At 600 and 900 K it is still rising at one of those limits.", "The remaining notes are on the crystal's structure and ground state.", "The crystal lies 24 meV per atom above another structure of this formula, a measured one (COD 1524100) in space group P2/c."]}, "run_times": {"this_property": ["r²SCAN+SOC single point with band energies, 5 runs (12 atoms, 72 k-points): from 10 s (bands at 12 k-points) to 25 s (bands at 103 k-points) on 16 vCPUs (AMD EPYC), summing to 92 s.", "Gaussian-process model of a hybrid's correction to the bands, 3 runs: 2 to 3 s each on 4 vCPUs (AMD EPYC), summing to 8 s.", "HSE06+SOC single point with band energies, 2 runs (12 atoms, 36 k-points, light settings): 91 s (bands at 12 k-points) and 1.8 min (bands at 18 k-points) on 16 vCPUs (AMD EPYC).", "BoltzTraP2, band interpolation and Boltzmann transport (12 atoms, 26 bands, 239 irreducible k-points): 9 s on 4 vCPUs (AMD EPYC).", "BoltzTraP2, band interpolation and search for valleys (12 atoms, 26 bands, 239 irreducible k-points): 3 s on 4 vCPUs (AMD EPYC).", "Together these used 79 vCPU-minutes."]}}